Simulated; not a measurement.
{"formula": "CoNi5", "space_group": "Amm2", "property": "orbital make-up of the electronic states", "method": {"name": "r²SCAN, with Löwdin's projections of the states", "program": "our DFT code", "known_error": "In our tests on 61 crystals, our DFT code and VASP agreed within 0.05 eV on a centre and 1 point on a share nine times in ten, but another choice of orbitals often changes a share by 10 to 60% of itself, and typically moves a centre by 0.1 eV, or by 0.3 for an early metal's d and 0.7 for a metal's p."}, "notes": ["Our DFT code projects the states on free atoms' orbitals, made orthogonal by Löwdin's method, and our own script averages over energy, so counts and shares are approximate.", "A shell's centre is the mean energy of the middle 80% of its filled states, over all its element's atoms, and its marks are the means around their 10% and 90% points. Its count includes its share of the bonds, so a formally empty shell has one too.", "Energies are from the Fermi level, and states are counted down to −12 eV. A shell may have gaps between its marks, so its centre is a mean and needn't be a level. Weight in a distant band can pull a mark far out, and the centre too.", "Densities of states are of both spins, and are converged to about 5%, except beside narrow peaks and in dips. Those at the Fermi level are averaged over about 0.1 eV, so beside a steep edge they take in its tail.", "The rest of the states lies in shells that aren't named, such as most elements' outer s, or in no orbital, as between the atoms. Most metals' empty p shells aren't projected on, so their neighbours' counts and shares take in part of that weight.", "The remaining notes are on the crystal's structure and ground state.", "r²SCAN puts the magnetic metals Cr, Fe and Co too low in energy beside many of their compounds, so one that has been made can seem unstable, most of all where that element is among its competing phases.", "r²SCAN can give a metal moments that are too large, or that the real one lacks, and can choose the wrong order."], "caution": "The crystal's structure or ground state is in some doubt; see the notes after the results.", "values": {"filled_shells": {"Co 3d": {"electrons_per_atom": 7.7, "centre_eV": -3.16, "lower_mark_eV": -5.2, "upper_mark_eV": -1.1}, "Ni 3d": {"electrons_per_atom": 8.8, "centre_eV": -2.4, "lower_mark_eV": -4.4, "upper_mark_eV": -0.8}}, "states_at_the_fermi_level_per_eV_per_atom": 1.29, "mean_states_per_eV_per_atom_in_ranges_from_the_fermi_level": {"−1.5 to 0 eV": 1.66, "−0.3 to 0 eV": 1.18, "0 to 0.3 eV": 1.43, "0 to 1.5 eV": 0.8}, "shares_at_the_fermi_level_percent": {"Ni 3d": 82, "Co 3d": 11, "the rest": 7}, "states_at_the_fermi_level_per_eV_per_atom_of_its_element": {"Co 3d": 0.87, "Ni 3d": 1.26}}, "structure": {"cell": {"a": 4.031, "b": 2.447, "c": 12.821}, "sites": [["Co", "2a", 0, 0, 0], ["Ni", "2a", 0, 0, 0.3334], ["Ni", "2a", 0, 0, 0.6655], ["Ni", "2b", 0.5, 0, 0.1089], ["Ni", "2b", 0.5, 0, 0.4416], ["Ni", "2b", 0.5, 0, 0.7749]], "relaxed_in": "r²SCAN", "starting_structure": "a calculated one from the Alexandria database"}, "ground_state": {"method": "r²SCAN", "program": "our DFT code", "energy_above_hull_meV_per_atom": 36, "magnetic_order": "ferromagnetic"}, "notes_on_the_results": {"notes": ["Within 1.5 eV of the Fermi level the density of states, per eV and atom and averaged over about 0.1 eV, is highest (3.00) at −1.35 eV. Within 1.5 eV of the Fermi level it is lowest (0.32) at the upper end of that range.", "The remaining notes are on the crystal's structure and ground state.", "Another structure of this formula, one from Alexandria in space group P4/mmm, lies 30 meV per atom below the crystal."]}, "run_times": {"this_property": ["Our DFT code, r²SCAN single point with density of states (6 atoms, 2,025 k-points, 11,664-point k-mesh for the density of states, spin-polarised): 2.3 min on 16 vCPUs (AMD EPYC)."]}}